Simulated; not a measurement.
{"formula": "Mn0.25Rh0.75Sn2", "space_group": "I4/mcm", "property": "random alloy", "of": {"alloy": "Mn1-xRhxSn2", "x": 0.75}, "method": {"name": "r²SCAN on a special quasirandom cell of 48 atoms, at 0 K and without the entropy of mixing", "program": "The DFT code, and icet 4.0 for the arrangement", "known_error": "We have no test on such alloys, and in our tests on eight alloys of two metals, the mixing energy missed the measured or fitted one by 17 meV per atom on average, and by 48 in Cu–Au."}, "notes": ["In our tests on metals, r²SCAN made strong magnets' moments 14% too large on average, and gave moments to many that have no magnetic order, which can also shift a mixing energy.", "The cell holds only 4 Mn atoms, so it is a rough stand-in for a random alloy.", "The distances are means over each shared site's 10 nearest atoms.", "r²SCAN puts grey tin, the reference for Sn, about 0.1 eV per atom too far below white tin, the metal (against the real difference in Mehl et al., arXiv:2010.07168). So a metal's formation energy can be about 0.1 eV too high for each Sn atom, as our fit to measured intermetallics also finds, with a wide scatter. That changes its energy above the hull only where elemental Sn is a competing phase."], "structure": {"cell": {"a": 6.528, "c": 5.641}, "sites": [[{"Mn": 0.25, "Rh": 0.75}, "4a", 0, 0, 0.25], ["Sn", "8h", 0.1617, 0.6617, 0]], "relaxed_in": "r²SCAN", "starting_structure": "one between the relaxed MnSn2 and RhSn2, both begun in the structure of MnSn2, which is a measured one from the Crystallography Open Database"}, "values": {"mixing_energy_meV_per_atom": 4.5, "interaction_parameter_eV_per_shared_site": 0.072, "formation_energy_eV_per_atom": -0.259, "net_spin_moment_μB_per_atom": null, "mean_sizes_of_spin_moments_in_atomic_spheres_μB": {"Rh": 0.05, "Mn": 3.58}, "density_g_per_cm3": 9.07, "volume_Å3_per_atom": 20.03, "volume_above_vegards_law_percent": -0.1, "mean_nearest_neighbour_distances_Å": {"Mn–Mn": 2.7, "Mn–Rh": 2.72, "Mn–Sn": 2.87, "Rh–Rh": 2.9, "Rh–Sn": 2.81}}, "ground_state": {"method": "r²SCAN", "program": "dft", "energy_above_hull_meV_per_atom": 55}, "notes_on_the_results": {"notes": ["Among measured and predicted phases the hull is of RhSn2 (Fm-3m), Mn3Sn2 (Pnma) and Sn, and lies 51 meV per atom below the end members in this structure, from which the mixing energy is taken.", "The mixing energy takes the end members on the cell's own k-points, and would be 3.6 meV per atom with them on their usual meshes. In our tests on small cells of metals, the k-points left errors of up to 4 meV per atom in the mixing energy.", "The cell's spins were started in the antiferromagnetic order that was found for MnSn2. No other start was tried, so a lower state may exist, and a real alloy's spins may be disordered. The mixing energy is taken from each end member's own lowest state, which for RhSn2 has no moments.", "The cell's net moment of 0.13 μB per atom doesn't count as a value, since it depends on how this one arrangement shares the atoms between the two directions of spin.", "The structure is the supercell's average, in MnSn2's symmetry, and the atoms lie up to 0.19 Å from its sites. A learned potential took the relaxation's first steps, and DFT finished it.", "The formation energy is relative to fcc Rh, antiferromagnetic δ-Mn (lower in r²SCAN than its usual form) and grey Sn."]}, "run_times": {"this_property": ["r²SCAN single point, 11 runs (spin-polarised): from 10 s (6 atoms, 7×7×7 k-mesh, light settings) to 30 s (12 atoms, 160 k-points, light settings) on 4 vCPUs (Intel Xeon), summing to 3.6 min.", "r²SCAN single point, 6 runs (spin-polarised): from 7 s (12 atoms, 180 k-points, light settings) to 18 s (12 atoms, 384 k-points) on 16 vCPUs, summing to 65 s.", "r²SCAN relaxation, 7 runs (spin-polarised): from 7 s (6 atoms, 7×7×7 k-mesh, 7 steps) to 25 s (24 atoms, 192 k-points, 5 steps) on 16 vCPUs (AMD EPYC), summing to 85 s.", "r²SCAN single point with band energies (24 atoms, 192 k-points, bands at 66 k-points, spin-polarised): 33 s on 16 vCPUs (AMD EPYC).", "r²SCAN single point with density of states (24 atoms, 75 k-points, 600-point k-mesh for the density of states, spin-polarised): 40 s on 16 vCPUs (Intel Xeon).", "r²SCAN+SOC single point with density of states (24 atoms, 75 k-points, 600-point k-mesh for the density of states): 13 min on 16 vCPUs (AMD EPYC).", "The learned potential PET-MAD, first guess at the structure, which DFT may not use (6 atoms): 11 s on 4 vCPUs (Intel Xeon).", "r²SCAN single point, 10 runs: from 6 s (6 atoms, 360 k-points, light settings) to 35 s (6 atoms, 960 k-points) on 4 vCPUs (AMD EPYC), summing to 2.1 min.", "r²SCAN single point, 4 runs (spin-polarised): from 7 s (12 atoms, 180 k-points, light settings) to 5.9 min (48 atoms, 120 k-points) on 16 vCPUs (AMD EPYC), summing to 7.5 min.", "r²SCAN relaxation (6 atoms, 7×7×7 k-mesh, 4 steps): 10 s on 4 vCPUs (AMD EPYC).", "r²SCAN relaxation, 2 runs: 5 s (6 atoms, 9×9×9 k-mesh, 4 steps) and 5.2 min (48 atoms, 48 k-points, spin-polarised, 5 steps) on 16 vCPUs (AMD EPYC).", "r²SCAN single point with band energies (6 atoms, 360 k-points, bands at 163 k-points): 14 s on 4 vCPUs (AMD EPYC).", "The learned potential PET-OMat, relaxations of the shaken end members, with the choice of their supercell (48 atoms): 22 s on 4 vCPUs (AMD EPYC).", "icet and the learned potential PET-OMat, search for a special quasirandom structure, and its relaxation to start DFT from (48 atoms): 26 s on 4 vCPUs (AMD EPYC).", "Together these used 8.3 vCPU-hours.", "Of these, the runs added for a random alloy's supercell (methods run: r²SCAN, a learned potential) used 4.7 vCPU-hours.", "A calculation may also rest on runs that weren't added for it.", "Its runs, timed or not, include those on its pure end members."]}}